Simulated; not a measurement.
{"formula": "VCoIr6", "space_group": "P4/mmm", "property": "Mössbauer parameters", "of": {"nucleus": "193Ir"}, "method": {"name": "r²SCAN", "program": "dft", "known_error": "These runs use the DFT code's usual PAW data, as the ground state did."}, "notes": ["The hyperfine field rests on the calculated magnetic order, leaves out its orbital and dipolar parts, which can be as large, and isn't given as a value. It has hardly been tested at this nucleus, and may be several times off.", "Spin–orbit coupling is left out, which can move the gradients at and beside Ir. In our tests it moved some heavy elements' by next to nothing, and Bi's in Bi₂Se₃ by over half.", "The gradients are those of the magnetic state, whose order, uneven filling of the orbitals or slight distortion can give a site a gradient or an asymmetry that the structure's symmetry forbids.", "The remaining notes are on the crystal's structure and ground state.", "r²SCAN puts the magnetic metals Cr, Fe and Co too low in energy beside many of their compounds, so one that has been made can seem unstable, most of all where that element is among its competing phases.", "r²SCAN can give a metal moments that are too large, or that the real one lacks, and can choose the wrong order."], "structure": {"cell": {"a": 5.372, "c": 3.798}, "sites": [["V", "1a", 0, 0, 0], ["Co", "1c", 0.5, 0.5, 0], ["Ir", "2f", 0, 0.5, 0], ["Ir", "4k", 0.25, 0.25, 0.5]], "relaxed_in": "r²SCAN", "starting_structure": "a calculated one from the Alexandria database"}, "values": {"sites": {"Ir1": {"isomer_shift_mm_per_s": 0.58, "quadrupole_splitting_mm_per_s": -1.11, "Vzz_1e21_V_per_m2": -7.17, "asymmetry": 0.06, "Vzz_axis": "along c", "contact_hyperfine_field_T": null}, "Ir2": {"isomer_shift_mm_per_s": 0.58, "quadrupole_splitting_mm_per_s": -0.94, "Vzz_1e21_V_per_m2": -6.02, "asymmetry": 0.23, "Vzz_axis": "at right angles to c", "contact_hyperfine_field_T": null}}, "mean_isomer_shift_mm_per_s": 0.58}, "ground_state": {"method": "r²SCAN", "program": "dft", "energy_above_hull_meV_per_atom": 30, "magnetic_order": "antiferromagnetic"}, "notes_on_the_results": {"notes": ["The parameters are for atoms at rest. Velocities are for the γ ray of 73 keV. The splitting has the sign of eQVzz, for the ground level's tabulated quadrupole moment Q of +751 mb (Stone, IAEA, INDC(NDS)-0833, 2021). A site's number counts its element's sites in the structure's order.", "At Ir1 the calculation gives a contact hyperfine field of zero.", "At Ir2 the calculation gives a contact hyperfine field of zero.", "By Löwdin's projections in the DFT code, Ir1's d orbitals hold 7.91 electrons, and dxy + dx²−y² − (dxz + dyz)/2 − dz² is +0.06, with z along the axis of Vzz; Ir2's d orbitals hold 7.91 electrons, and dxy + dx²−y² − (dxz + dyz)/2 − dz² is +0.07, with z along the axis of Vzz. These counts move charge from anions to cations, so they compare only between sites with like neighbours, and to about 0.03 electron. A positive imbalance makes Vzz more positive, but uneven p orbitals, which aren't counted, often outweigh it.", "The isomer shift is against Ir metal, from the density at the nucleus by a straight line that is fitted to the measured shifts of 7 sites. So few sites make the known error itself unsure, and five of them are complex ions, which we calculated in salts of our own choice."]}, "run_times": {"this_property": ["r²SCAN single point with electric field gradients (16 atoms, 864 k-points, spin-polarised): 95 s on 16 vCPUs (Intel Xeon).", "r²SCAN single point with electric field gradients on a coarser k-mesh as a check (16 atoms, 8×8×8 k-mesh, spin-polarised): 4.8 min on 4 vCPUs (Intel Xeon).", "r²SCAN single point (16 atoms, 8×8×8 k-mesh, spin-polarised): 40 s on 16 vCPUs (AMD EPYC).", "Together these used 55 vCPU-minutes."]}}